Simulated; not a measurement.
{"formula": "Y8Ge3AsTe3", "space_group": "R-3m", "property": "relaxed structure and formation energy", "method": {"name": "r²SCAN+rVV10", "program": "dft"}, "notes": ["A learned potential took the relaxation's first steps, and DFT finished it. No distortion of lower symmetry was looked for, except any that an order of spins or orbitals brings, so the crystal may be unstable against one.", "The values with spin–orbit coupling rest on a further run, with no atom moved. All the others leave it out.", "The hull is built from a list of measured and predicted phases of these elements, in the same method. Most of those were relaxed by a learned potential and then loosely by DFT, which in a few left the potential's cell as it was.", "In our tests the cohesive energies of 22 transition metals missed by 0.4 eV per atom on average, and a compound carries its elements' errors in proportion.", "The states at the Fermi level are averaged over about 0.1 eV.", "A label such as Y1 counts that element's sites, in the structure's order.", "Our list of phases has no other structure of this formula, so none was compared."], "structure": {"cell": {"a": 8.39, "c": 20.894}, "sites": [["Y", "6c", 0, 0, 0.2401], ["Y", "18h", 0.1636, 0.8364, 0.0923], ["Ge", "9d", 0.5, 0, 0.5], ["As", "3b", 0, 0, 0.5], ["Te", "9e", 0.5, 0, 0]], "relaxed_in": "r²SCAN+rVV10", "before_relaxation": {"source": "a calculated one from the Alexandria database", "space_group": "R-3m", "cell": {"a": 8.427, "c": 21.032}, "sites": [["Y", "6c", 0, 0, 0.2403], ["Y", "18h", 0.1639, 0.8361, 0.0924], ["Ge", "9d", 0.5, 0, 0.5], ["As", "3b", 0, 0, 0.5], ["Te", "9e", 0.5, 0, 0]]}}, "values": {"formation_energy_eV_per_atom": -1.343, "energy_above_hull_meV_per_atom": 80, "cohesive_energy_eV_per_atom": 5.18, "band_gap_eV": 0.0, "states_at_fermi_level_per_eV_per_atom": 0.28, "unenhanced_sommerfeld_coefficient_mJ_per_K2_per_mol_of_atoms": 0.67, "density_g_per_cm3": 5.42, "volume_Å3_per_atom": 28.3, "magnetic_order": "none", "formation_energy_with_spin_orbit_eV_per_atom": -1.34, "band_gap_with_spin_orbit_eV": 0.0, "states_at_fermi_level_with_spin_orbit_per_eV_per_atom": 0.29, "dimensions_of_bonding": 3, "is_polar": false, "nearest_neighbours_Å": {"Y–Ge": 2.86, "Y–As": 2.92, "Y–Te": 3.11}, "neighbours": {"Y1": "3 Ge at 2.87 Å and 3 Te at 3.11 Å", "Y2": "2 Ge at 2.86 Å, 1 As at 2.92 Å and 2 Te at 3.11 Å", "Ge": "6 Y (4 at 2.86 and 2 at 2.87 Å) [octahedron, angles 86 to 94°]", "As": "6 Y at 2.92 Å [AsY₆ octahedron, angles 86 to 94°]", "Te": "6 Y at 3.11 Å [TeY₆ octahedron, angles 85 to 95°]"}, "shortest_distances_of_other_pairs_Å": {"Y–Y": 3.9}, "lowest_mixture_of_other_formulas": [{"formula": "Y4GeAsTe2", "space_group": "P2/m", "share_of_atoms": 0.533, "formation_energy_eV_per_atom": -1.621, "structure_is_from": "Alexandria"}, {"formula": "Y5Ge3", "space_group": "P6_3/mcm", "share_of_atoms": 0.267, "formation_energy_eV_per_atom": -0.948, "structure_is_from": "the Materials Project"}, {"formula": "Y3GeTe2", "space_group": "C2/m", "share_of_atoms": 0.2, "formation_energy_eV_per_atom": -1.526, "structure_is_by_analogy": true}], "energy_above_that_mixture_meV_per_atom": 80}, "notes_on_the_results": {"notes": ["Through its 3 Te, Y1 shares edges with 3 Y, and corners with 9 Y (Y–Te–Y 85 to 180°). Through its 1 As and 2 Te, Y2 shares edges with 3 Y, and corners with 9 Y (Y–As/Te–Y 85 to 180°). That count leaves out Ge.", "The formation energy is relative to hcp Y (ferromagnetic in r²SCAN+rVV10, unlike the real metal; the moments lower that metal by about 40 meV per Y atom), diamond Ge, grey As and trigonal Te.", "No lower state came from starting with parallel spins."], "on_the_method": {"known_error": "On compounds with a large volume per atom in our tests, it missed measured formation enthalpies by 0.06 eV per atom and volumes by 1.7% on average. Its competing phases and elements may have used any of our builds. Put on one zero, their energies agreed within 0.13 meV per atom in nine of ten, but about one magnetic run in fifty ended in another state."}}, "run_times": {"relaxation_and_ground_state": ["The learned potential PET-MAD, first guess at the structure, which DFT may not use (15 atoms): 15 s on 4 vCPUs (Intel Xeon).", "r²SCAN+rVV10 single point, 2 runs (15 atoms): 18 s (108 k-points, light settings) and 32 s (3×3×3 k-mesh, spin-polarised) on 4 vCPUs (Intel Xeon).", "r²SCAN+rVV10 single point, 3 runs (15 atoms): from 13 s (6×6×6 k-mesh) to 22 s (108 k-points, spin-polarised, light settings) on 16 vCPUs (Intel Xeon), summing to 54 s.", "r²SCAN+rVV10 relaxation (15 atoms, 98 k-points, 5 steps): 15 s on 16 vCPUs (Intel Xeon).", "r²SCAN+rVV10 single point with band energies (15 atoms, 5×5×5 k-mesh, bands at 65 k-points): 20 s on 16 vCPUs (Intel Xeon).", "r²SCAN+rVV10 single point with density of states (15 atoms, 4×4×4 k-mesh, 8×8×8 k-mesh for the density of states): 19 s on 16 vCPUs (Intel Xeon).", "r²SCAN+rVV10+SOC single point with density of states (15 atoms, 4×4×4 k-mesh, 8×8×8 k-mesh for the density of states): 99 s on 16 vCPUs (Intel Xeon).", "Together these used 60 vCPU-minutes."]}}